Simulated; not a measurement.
{"formula": "Ti3Ni2Pd2Sb4", "space_group": "Pm", "property": "plasma frequency and Fermi velocity", "method": {"name": "r²SCAN", "program": "The DFT code and BoltzTraP2 26.3.1", "known_error": "In our tests on 28 metals, its plasma frequencies missed the measured ones by 13% in the median and were mostly too high, most of all in the magnets Fe and FeSn, at 1.7 and 2.6 times the measured."}, "notes": ["BoltzTraP2 interpolated the bands from 731 irreducible k-points. The sums over the Fermi surface are at 300 K, without spin–orbit coupling. The plasma frequency is Drude's, unscreened. All electrons are taken to have one mean free path λ, which isn't calculated. Correlations that make electrons heavier are left out."], "caution": "Some of these results are doubtful; see the notes after them.", "values": {"plasma_frequency_eV": 0.94, "rms_fermi_velocity_1e5_m_per_s": 1.7, "resistivity_times_mean_free_path_1e-16_ohm_m2": 104, "lowest_plasma_frequency_eV": 0.58, "highest_plasma_frequency_eV": 1.24, "resistivity_times_mean_free_path_along_best_axis_1e-16_ohm_m2": 65.6, "resistivity_times_mean_free_path_along_worst_axis_1e-16_ohm_m2": 208}, "structure": {"cell": {"a": 6.66, "b": 4.019, "c": 7.555, "beta": 90.54}, "sites": [["Ti", "1a", 0, 0, 0], ["Ti", "1a", 0.4758, 0, 0.9179], ["Ti", "1b", 0.557, 0.5, 0.4929], ["Ni", "1a", 0.4134, 0, 0.2603], ["Ni", "1b", 0.6269, 0.5, 0.1464], ["Pd", "1a", 0.8809, 0, 0.6364], ["Pd", "1b", 0.1716, 0.5, 0.777], ["Sb", "1a", 0.281, 0, 0.5724], ["Sb", "1a", 0.7932, 0, 0.3023], ["Sb", "1b", 0.2472, 0.5, 0.1279], ["Sb", "1b", 0.7536, 0.5, 0.8327]], "relaxed_in": "r²SCAN", "starting_structure": "a calculated one from the Open Quantum Materials Database"}, "ground_state": {"method": "r²SCAN", "program": "dft", "energy_above_hull_meV_per_atom": 134, "magnetic_order": "none"}, "notes_on_the_results": {"notes": ["The plasma frequency is 1.24 eV along b, 0.87 at 19° from c and 0.58 at 19° from the normal to the bc plane, with a root mean square of 0.94. On their own k-mesh, these sums have 0.21 states per eV and atom at the Fermi level.", "The resistivity times λ is 65.6 × 10⁻¹⁶ Ω m² along b, 113 at 20° from [10−1] and 208 at 21° from the normal to the bc plane, with a harmonic mean of 104.", "In this method it has few carriers, whose number rests on a slight overlap of the bands, so these figures are only rough."]}, "run_times": {"this_property": ["r²SCAN single point with band energies, 5 runs (11 atoms, 216 k-points): from 22 s (bands at 105 k-points) to 50 s (bands at 731 k-points) on 16 vCPUs (AMD EPYC), summing to 3.0 min.", "BoltzTraP2, band interpolation and Boltzmann transport, 3 runs (11 atoms, 5 bands): from 3 s (105 irreducible k-points) to 4 s (731 irreducible k-points) on 4 vCPUs (Intel Xeon), summing to 10 s.", "Together these used 49 vCPU-minutes."]}}